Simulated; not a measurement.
{"material": "Cr₃Ge on AlSb(110)", "family": "metallic compounds on III–V and II–VI semiconductors", "design": {"semiconductor": "AlSb", "face": "(110)", "contact": "Cr3Ge"}, "name": "Cr₃Ge on AlSb(110)", "semiconductor": "AlSb", "semiconductor_face": "(110)", "contact": "Cr3Ge", "contact_structure": "A15", "contact_space_group": "Pm-3n", "spin": "none, so any magnetic order is left out", "terminating_element": null, "segregated_element": null, "method": "Periodic cells of alternating semiconductor and contact, each with two interfaces and its own orientation of the contact, which takes the strain. The learned potential PET-MAD chose each cell's endings and arrangement. Our DFT code then relaxed all but the semiconductor's middle in r²SCAN (PAW, 480 eV). A barrier joins r²SCAN's Fermi level to the bulk's HSE06 band edges through the electrostatic potential in that middle, with spin–orbit coupling in the valence edge. It and the interface energy are means of the cell's two interfaces. The interface energy is against the bulk semiconductor and the strained contact, whose strain energy is the learned potential's, at the chemical potentials given, which are in the middle of any range that is left free, and against the pure element for any added atoms. That with no reservoir has each cell at the potentials that favour it least, of those that the two crystals allow. A relaxation has settled once its forces are under 0.12 eV/Å and the next step promises under 0.03 eV, or once they are under 0.35 eV/Å and two steps have gained under 0.03 eV.", "check_against_measurements": {"summary": "This method failed its comparison with measurements on such contacts. Against 47 published barriers of cleanly laid contacts on III–V crystals, nearly all pure metals and two on an antimony-covered face, it was 0.30 eV off (root mean square), and 0.19 eV too low on average. The difference between two contacts on one crystal was 0.22 eV off, which is worse than the 0.17 eV of predicting none, though the difference between two semiconductors under one metal did beat that. These compounds, the ordered alloys and interface energies are unchecked. So these values are this method's, and aren't known to be a real contact's.", "properties": {}}, "notes": ["every interface is clean and at 0 K; the search lets the outer 3 to 4 Å of each crystal mix, which for a reactive metal can take up most or all of the contact, as that may be only 11 Å thick", "the search is short and can miss the lowest arrangement, and the barriers have no image lowering or band bending", "the k-mesh is shifted to leave out the zone's centre, so states at a band's very edge aren't sampled; a negative barrier means that the Fermi level lies in the band, and its size is rough", "VASP supplied the band edges' small steps from the k-mesh to the true extrema, and the spin–orbit shift"], "electron_barrier_eV": 0.87, "hole_barrier_eV": 0.7, "hse06_band_gap_eV": 1.57, "interface_energy_J_per_m2": 1.66, "interface_energy_with_no_reservoir_J_per_m2": 1.78, "values_are": "means over the cells", "cells_without_a_result": 0, "barrier_standard_error_eV": 0.21, "barrier_standard_error_is": "from these cells' scatter", "chemical_potentials_against_the_elements_eV": {"Al": -0.27, "Sb": -0.27, "Cr": -0.07, "Ge": -0.22}, "cells": [{"contact_face": "(100)", "contact_strains_percent": [2.0, -3.9], "area_angstrom2": 81.0, "formula": "Al41Cr80Ge29Sb39", "electron_barrier_eV": 0.67, "hole_barrier_eV": 0.9, "interface_energy_J_per_m2": 1.81, "k_mesh": [4, 2, 1], "largest_force_eV_per_angstrom": 0.111, "relaxation_settled": true, "thickest_mixed_layer_angstrom": 0.3, "contact_atoms": 109, "contact_atoms_over_3.6_angstrom_from_the_semiconductors": 77, "structure_from_the_learned_potential": {"lattice_angstrom": [[0.0, 6.18, 0.0], [-13.11, 0.0, 0.0], [4.53, 0.048, 44.117]], "species": ["Cr", "Cr", "Ge", "Ge", "Cr", "Cr", "Cr", "Ge", "Cr", "Cr", "Ge", "Cr", "Cr", "Cr", "Cr", "Cr", "Ge", "Cr", "Cr", "Cr", "Cr", "Cr", "Cr", "Cr", "Cr", "Ge", "Ge", "Ge", "Al", "Al", "Al", "Ge", "Al", "Sb", "Sb", "Sb", "Sb", "Al", "Sb", "Al", "Sb", "Al", "Sb", "Al", "Al", "Sb", "Al", "Sb", "Sb", "Al", "Sb", "Al", "Sb", "Al", "Al", "Al", "Al", "Sb", "Sb", "Sb", "Al", "Al", "Al", "Sb", "Sb", "Sb", "Al", "Al", "Al", "Sb", "Sb", "Sb", "Al", "Al", "Al", "Sb", "Sb", "Sb", "Al", "Al", "Al", "Sb", "Sb", "Sb", "Al", "Al", "Al", "Sb", "Sb", "Sb", "Sb", "Sb", "Al", "Al", "Al", "Sb", "Al", "Sb", "Al", "Al", "Sb", "Sb", "Sb", "Sb", "Al", "Sb", "Al", "Al", "Al", "Ge", "Ge", "Cr", "Ge", "Cr", "Cr", "Cr", "Cr", "Cr", "Ge", "Cr", "Cr", "Cr", "Cr", "Cr", "Cr", "Cr", "Ge", "Ge", "Cr", "Cr", "Cr", "Cr", "Cr", "Ge", "Cr", "Cr", "Ge", "Cr", "Cr", "Cr", "Cr", "Cr", "Cr", "Cr", "Cr", "Ge", "Ge", "Ge", "Ge", "Cr", "Cr", "Cr", "Cr", "Cr", "Cr", "Cr", "Cr", "Cr", "Cr", "Cr", "Cr", "Ge", "Ge", "Ge", "Ge", "Cr", "Cr", "Cr", "Cr", "Cr", "Cr", "Cr", "Cr", "Cr", "Cr", "Cr", "Cr", "Ge", "Ge", "Ge", "Ge", "Cr", "Cr", "Cr", "Cr", "Cr", "Cr", "Cr", "Cr"], "cartesian_positions_angstrom": [[-1.784, 3.198, -18.687], [-0.095, 4.729, -18.674], [-7.49, 0.873, -18.664], [-4.214, 3.969, -18.641], [-8.323, 3.208, -18.618], [-6.674, 4.714, -18.615], [-5.033, 0.123, -18.613], [-10.78, 3.97, -18.602], [-9.949, 1.616, -18.594], [-3.395, 1.632, -18.604], [-0.928, 0.871, -18.597], [-11.596, 0.11, -18.567], [-2.608, 5.538, -17.479], [-12.385, 2.388, -17.449], [-5.862, 2.442, -17.426], [-9.115, 5.492, -17.358], [-0.957, 3.962, -16.52], [-6.602, 0.08, -16.499], [-8.35, 1.637, -16.484], [-9.909, 3.124, -16.441], [-5.078, 4.745, -16.426], [-3.334, 3.251, -16.404], [-1.761, 1.668, -16.371], [-0.106, 0.081, -16.297], [-11.626, 4.63, -16.274], [-4.22, 0.93, -16.279], [-10.759, 0.786, -16.242], [-7.517, 3.969, -16.257], [-2.362, 5.808, -14.953], [-12.477, 2.264, -14.93], [-6.184, 2.171, -14.861], [-8.095, 0.125, -14.635], [-2.014, 2.749, -14.1], [-9.982, 4.088, -14.055], [-13.036, 4.85, -13.908], [-4.299, 4.292, -13.865], [-11.003, 1.646, -12.233], [-8.823, 0.069, -12.204], [-6.509, 1.577, -12.175], [-4.383, 6.16, -11.888], [-2.173, 1.472, -11.792], [-13.046, 0.068, -11.646], [-8.745, 4.671, -9.987], [-6.561, 3.117, -9.935], [-10.883, 3.048, -9.921], [-4.391, 4.636, -9.731], [-2.211, 3.117, -9.712], [-13.07, 4.545, -9.664], [-6.597, 1.583, -7.715], [-8.732, 6.143, -7.699], [-10.877, 1.553, -7.689], [-4.415, 0.046, -7.594], [-2.184, 1.515, -7.602], [-13.072, 0.032, -7.59], [-10.925, 3.09, -5.463], [-6.555, 3.09, -5.463], [-2.185, 3.09, -5.463], [-13.11, 4.635, -5.463], [-8.74, 4.635, -5.463], [-4.37, 4.635, -5.463], [-8.74, 0.0, -3.278], [-4.37, 0.0, -3.278], [-13.11, 0.0, -3.278], [-10.925, 1.545, -3.278], [-6.555, 1.545, -3.278], [-2.185, 1.545, -3.278], [-6.555, 3.09, -1.092], [-2.185, 3.09, -1.092], [-10.925, 3.09, -1.092], [-8.74, 4.635, -1.092], [-4.37, 4.635, -1.092], [0.0, 4.635, -1.092], [-4.37, 0.0, 1.092], [-13.11, 0.0, 1.092], [-8.74, 0.0, 1.092], [-6.555, 1.545, 1.092], [-2.185, 1.545, 1.092], [-10.925, 1.545, 1.092], [-2.185, 3.09, 3.278], [-10.925, 3.09, 3.278], [-6.555, 3.09, 3.278], [-4.37, 4.635, 3.278], [0.0, 4.635, 3.278], [-8.74, 4.635, 3.278], [-13.11, 0.0, 5.463], [-8.74, 0.0, 5.463], [-4.37, 0.0, 5.463], [-2.185, 1.545, 5.463], [-10.925, 1.545, 5.463], [-6.555, 1.545, 5.463], [-8.698, 4.54, 7.524], [-0.063, 4.58, 7.587], [-10.955, 3.127, 7.575], [-6.5, 3.063, 7.691], [-2.236, 3.024, 7.745], [-4.369, 4.679, 7.753], [-8.586, 0.132, 9.44], [-10.885, 1.448, 9.616], [-13.109, 6.143, 9.71], [-4.49, 0.066, 9.972], [-2.18, 1.488, 10.051], [-6.586, 1.745, 10.049], [-12.916, 4.286, 11.669], [-8.502, 4.873, 11.67], [-10.587, 2.791, 11.88], [-5.065, 4.819, 12.243], [-1.639, 2.215, 12.628], [-7.891, 2.327, 12.642], [-10.922, 5.825, 12.712], [-2.959, 4.027, 13.986], [-6.207, 0.848, 14.002], [-7.084, 4.695, 14.019], [-12.796, 0.976, 14.04], [-8.668, 0.139, 14.083], [-10.341, 1.717, 14.146], [-11.92, 3.303, 14.17], [-0.593, 4.82, 14.205], [-5.333, 3.132, 14.201], [-9.531, 4.01, 14.281], [-3.792, 1.675, 14.296], [-2.095, 0.147, 14.314], [-4.559, 5.549, 15.104], [-7.842, 2.432, 15.19], [-1.356, 2.48, 15.211], [-11.182, 5.588, 15.236], [-7.058, 0.156, 16.336], [-6.233, 4.015, 16.339], [-9.504, 0.923, 16.367], [-11.977, 1.688, 16.369], [-0.514, 0.179, 16.38], [-5.412, 1.659, 16.37], [-3.784, 3.25, 16.382], [-2.15, 4.763, 16.392], [-12.8, 4.027, 16.4], [-8.665, 4.779, 16.431], [-10.364, 3.249, 16.449], [-2.969, 0.915, 16.48], [-7.863, 2.466, 17.471], [-4.614, 5.532, 17.463], [-1.319, 2.48, 17.481], [-11.149, 5.56, 17.494], [-7.064, 4.758, 18.646], [-3.808, 1.682, 18.685], [-0.518, 4.771, 18.67], [-10.344, 1.676, 18.655], [-6.241, 0.908, 18.643], [-2.966, 4.007, 18.666], [-12.795, 0.925, 18.656], [-9.508, 4.009, 18.678], [-5.417, 3.249, 18.647], [-2.125, 0.154, 18.688], [-11.96, 3.255, 18.666], [-8.684, 0.162, 18.65], [-7.866, 2.459, 19.81], [-4.605, 5.554, 19.803], [-1.324, 2.463, 19.818], [-11.156, 5.557, 19.815], [-5.414, 1.671, 20.944], [-2.132, 4.765, 20.944], [-11.964, 1.672, 20.94], [-8.678, 4.768, 20.938], [-6.237, 4.012, 20.942], [-2.966, 0.918, 20.95], [-12.793, 4.009, 20.942], [-9.511, 0.92, 20.938], [-3.795, 3.251, 20.945], [-0.514, 0.164, 20.943], [-10.348, 3.249, 20.939], [-7.063, 0.167, 20.942], [-7.866, 2.457, 22.067], [-4.606, 5.554, 22.078], [-1.324, 2.464, 22.071], [-11.156, 5.558, 22.065], [-7.069, 4.761, 23.228], [-3.803, 1.68, 23.218], [-0.518, 4.771, 23.216], [-10.344, 1.675, 23.225], [-6.239, 0.908, 23.243], [-2.966, 4.011, 23.223], [-12.795, 0.925, 23.225], [-9.51, 4.008, 23.197], [-5.414, 3.249, 23.233], [-2.127, 0.158, 23.216], [-11.96, 3.254, 23.215], [-8.687, 0.163, 23.229], [-7.873, 2.462, 24.4], [-4.606, 5.542, 24.444], [-1.318, 2.476, 24.408], [-11.149, 5.559, 24.385]]}, "structure_relaxed_in_r2scan": {"lattice_angstrom": [[0.0, 6.18, 0.0], [-13.11, 0.0, 0.0], [4.528, 0.042, 44.146]], "species": ["Cr", "Cr", "Ge", "Ge", "Cr", "Cr", "Cr", "Ge", "Cr", "Cr", "Ge", "Cr", "Cr", "Cr", "Cr", "Cr", "Ge", "Cr", "Cr", "Cr", "Cr", "Cr", "Cr", "Cr", "Cr", "Ge", "Ge", "Ge", "Al", "Al", "Al", "Ge", "Al", "Sb", "Sb", "Sb", "Sb", "Al", "Sb", "Al", "Sb", "Al", "Sb", "Al", "Al", "Sb", "Al", "Sb", "Sb", "Al", "Sb", "Al", "Sb", "Al", "Al", "Al", "Al", "Sb", "Sb", "Sb", "Al", "Al", "Al", "Sb", "Sb", "Sb", "Al", "Al", "Al", "Sb", "Sb", "Sb", "Al", "Al", "Al", "Sb", "Sb", "Sb", "Al", "Al", "Al", "Sb", "Sb", "Sb", "Al", "Al", "Al", "Sb", "Sb", "Sb", "Sb", "Sb", "Al", "Al", "Al", "Sb", "Al", "Sb", "Al", "Al", "Sb", "Sb", "Sb", "Sb", "Al", "Sb", "Al", "Al", "Al", "Ge", "Ge", "Cr", "Ge", "Cr", "Cr", "Cr", "Cr", "Cr", "Ge", "Cr", "Cr", "Cr", "Cr", "Cr", "Cr", "Cr", "Ge", "Ge", "Cr", "Cr", "Cr", "Cr", "Cr", "Ge", "Cr", "Cr", "Ge", "Cr", "Cr", "Cr", "Cr", "Cr", "Cr", "Cr", "Cr", "Ge", "Ge", "Ge", "Ge", "Cr", "Cr", "Cr", "Cr", "Cr", "Cr", "Cr", "Cr", "Cr", "Cr", "Cr", "Cr", "Ge", "Ge", "Ge", "Ge", "Cr", "Cr", "Cr", "Cr", "Cr", "Cr", "Cr", "Cr", "Cr", "Cr", "Cr", "Cr", "Ge", "Ge", "Ge", "Ge", "Cr", "Cr", "Cr", "Cr", "Cr", "Cr", "Cr", "Cr"], "cartesian_positions_angstrom": [[-1.779, 3.189, -18.694], [-0.098, 4.737, -18.68], [-7.494, 0.868, -18.669], [-4.226, 3.97, -18.674], [-8.317, 3.193, -18.612], [-6.676, 4.723, -18.615], [-5.028, 0.115, -18.632], [-10.776, 3.973, -18.589], [-9.96, 1.635, -18.606], [-3.396, 1.647, -18.616], [-0.935, 0.866, -18.598], [-11.604, 0.104, -18.57], [-2.612, 5.516, -17.495], [-12.381, 2.37, -17.45], [-5.862, 2.448, -17.467], [-9.123, 5.507, -17.408], [-0.936, 3.942, -16.531], [-6.57, 0.095, -16.48], [-8.364, 1.655, -16.485], [-9.931, 3.16, -16.383], [-5.052, 4.676, -16.406], [-3.331, 3.301, -16.401], [-1.775, 1.636, -16.35], [-0.104, 0.093, -16.247], [-11.629, 4.627, -16.193], [-4.221, 0.926, -16.321], [-10.741, 0.792, -16.264], [-7.516, 3.984, -16.279], [-2.409, 5.705, -14.993], [-12.444, 2.251, -14.898], [-6.201, 2.198, -14.896], [-8.05, 0.122, -14.655], [-2.011, 2.765, -14.096], [-10.002, 4.145, -14.003], [-13.108, 4.836, -13.86], [-4.355, 4.214, -13.828], [-11.023, 1.673, -12.21], [-8.869, 0.061, -12.256], [-6.53, 1.559, -12.203], [-4.366, 6.177, -11.945], [-2.165, 1.49, -11.784], [-13.046, 0.081, -11.628], [-8.738, 4.687, -9.994], [-6.564, 3.105, -9.948], [-10.874, 3.067, -9.902], [-4.392, 4.643, -9.774], [-2.208, 3.126, -9.707], [-13.071, 4.554, -9.651], [-6.586, 1.581, -7.707], [-8.724, 6.142, -7.703], [-10.877, 1.552, -7.676], [-4.411, 0.027, -7.619], [-2.192, 1.517, -7.596], [-13.075, 0.036, -7.589], [-10.925, 3.09, -5.463], [-6.555, 3.09, -5.463], [-2.185, 3.09, -5.463], [-13.11, 4.635, -5.463], [-8.74, 4.635, -5.463], [-4.37, 4.635, -5.463], [-8.74, 0.0, -3.278], [-4.37, 0.0, -3.278], [-13.11, 0.0, -3.278], [-10.925, 1.545, -3.278], [-6.555, 1.545, -3.278], [-2.185, 1.545, -3.278], [-6.555, 3.09, -1.092], [-2.185, 3.09, -1.092], [-10.925, 3.09, -1.092], [-8.74, 4.635, -1.092], [-4.37, 4.635, -1.092], [0.0, 4.635, -1.092], [-4.37, 0.0, 1.092], [-13.11, 0.0, 1.092], [-8.74, 0.0, 1.092], [-6.555, 1.545, 1.092], [-2.185, 1.545, 1.092], [-10.925, 1.545, 1.092], [-2.185, 3.09, 3.278], [-10.925, 3.09, 3.278], [-6.555, 3.09, 3.278], [-4.37, 4.635, 3.278], [0.0, 4.635, 3.278], [-8.74, 4.635, 3.278], [-13.11, 0.0, 5.463], [-8.74, 0.0, 5.463], [-4.37, 0.0, 5.463], [-2.185, 1.545, 5.463], [-10.925, 1.545, 5.463], [-6.555, 1.545, 5.463], [-8.689, 4.563, 7.525], [-0.03, 4.61, 7.61], [-10.936, 3.137, 7.576], [-6.493, 3.08, 7.677], [-2.198, 3.038, 7.739], [-4.352, 4.676, 7.736], [-8.538, 0.16, 9.438], [-10.845, 1.47, 9.62], [-13.062, 6.153, 9.765], [-4.463, 0.104, 9.927], [-2.153, 1.49, 10.014], [-6.55, 1.79, 10.031], [-12.981, 4.212, 11.646], [-8.524, 4.872, 11.639], [-10.564, 2.83, 11.871], [-4.929, 5.088, 12.391], [-1.72, 2.17, 12.639], [-7.803, 2.368, 12.641], [-10.96, 5.73, 12.752], [-2.96, 3.957, 14.084], [-6.244, 0.864, 14.069], [-7.087, 4.71, 13.954], [-12.809, 0.962, 14.065], [-8.683, 0.143, 14.041], [-10.376, 1.708, 14.127], [-11.92, 3.331, 14.143], [-0.619, 4.785, 14.189], [-5.337, 3.138, 14.167], [-9.515, 4.001, 14.296], [-3.832, 1.608, 14.217], [-2.1, 0.114, 14.272], [-4.58, 5.54, 15.149], [-7.856, 2.43, 15.208], [-1.336, 2.446, 15.237], [-11.204, 5.57, 15.25], [-7.077, 0.149, 16.352], [-6.241, 4.022, 16.334], [-9.518, 0.915, 16.362], [-11.989, 1.682, 16.367], [-0.515, 0.142, 16.395], [-5.435, 1.676, 16.383], [-3.791, 3.222, 16.399], [-2.161, 4.756, 16.401], [-12.815, 4.004, 16.411], [-8.68, 4.782, 16.44], [-10.374, 3.23, 16.453], [-2.981, 0.905, 16.451], [-7.874, 2.47, 17.462], [-4.621, 5.533, 17.468], [-1.336, 2.461, 17.487], [-11.154, 5.552, 17.49], [-7.064, 4.766, 18.658], [-3.806, 1.684, 18.686], [-0.519, 4.769, 18.685], [-10.344, 1.675, 18.658], [-6.249, 0.909, 18.655], [-2.977, 4.006, 18.68], [-12.8, 0.917, 18.663], [-9.514, 4.002, 18.688], [-5.432, 3.241, 18.654], [-2.142, 0.148, 18.687], [-11.972, 3.239, 18.679], [-8.699, 0.152, 18.656], [-7.875, 2.454, 19.82], [-4.614, 5.552, 19.823], [-1.333, 2.457, 19.828], [-11.161, 5.554, 19.822], [-5.424, 1.679, 20.96], [-2.14, 4.771, 20.96], [-11.972, 1.673, 20.952], [-8.691, 4.773, 20.953], [-6.244, 4.004, 20.953], [-2.974, 0.912, 20.959], [-12.8, 4.002, 20.951], [-9.515, 0.917, 20.952], [-3.8, 3.24, 20.96], [-0.516, 0.15, 20.955], [-10.349, 3.236, 20.95], [-7.066, 0.151, 20.954], [-7.871, 2.454, 22.088], [-4.616, 5.55, 22.096], [-1.331, 2.46, 22.085], [-11.16, 5.555, 22.078], [-7.064, 4.77, 23.248], [-3.807, 1.685, 23.237], [-0.516, 4.774, 23.218], [-10.34, 1.673, 23.245], [-6.251, 0.908, 23.263], [-2.974, 4.009, 23.248], [-12.798, 0.921, 23.241], [-9.514, 3.999, 23.214], [-5.428, 3.24, 23.254], [-2.138, 0.15, 23.234], [-11.97, 3.238, 23.22], [-8.7, 0.149, 23.247], [-7.874, 2.461, 24.445], [-4.621, 5.54, 24.466], [-1.332, 2.467, 24.421], [-11.149, 5.556, 24.409]]}}, {"contact_face": "(110)", "contact_strains_percent": [-3.9, -3.9], "area_angstrom2": 54.0, "formula": "Al24Cr48Ge20Sb24", "electron_barrier_eV": 1.08, "hole_barrier_eV": 0.49, "interface_energy_J_per_m2": 1.51, "k_mesh": [4, 4, 1], "largest_force_eV_per_angstrom": 0.078, "relaxation_settled": true, "thickest_mixed_layer_angstrom": 0.0, "contact_atoms": 68, "contact_atoms_over_3.6_angstrom_from_the_semiconductors": 44, "structure_from_the_learned_potential": {"lattice_angstrom": [[4.37, 6.18, 0.0], [-4.37, 6.18, 0.0], [4.032, -0.005, 40.703]], "species": ["Cr", "Cr", "Cr", "Cr", "Cr", "Cr", "Cr", "Cr", "Cr", "Cr", "Cr", "Cr", "Ge", "Ge", "Ge", "Ge", "Al", "Al", "Sb", "Sb", "Sb", "Sb", "Al", "Al", "Al", "Al", "Sb", "Sb", "Al", "Al", "Sb", "Sb", "Al", "Al", "Sb", "Sb", "Al", "Al", "Sb", "Sb", "Al", "Al", "Sb", "Sb", "Al", "Al", "Sb", "Sb", "Al", "Al", "Sb", "Sb", "Sb", "Sb", "Al", "Al", "Al", "Al", "Sb", "Sb", "Sb", "Sb", "Al", "Al", "Ge", "Ge", "Ge", "Ge", "Cr", "Cr", "Cr", "Cr", "Cr", "Cr", "Cr", "Cr", "Cr", "Cr", "Cr", "Cr", "Ge", "Ge", "Ge", "Ge", "Cr", "Cr", "Cr", "Cr", "Cr", "Cr", "Cr", "Cr", "Cr", "Cr", "Cr", "Cr", "Ge", "Ge", "Ge", "Ge", "Cr", "Cr", "Cr", "Cr", "Cr", "Cr", "Cr", "Cr", "Cr", "Cr", "Cr", "Cr", "Ge", "Ge", "Ge", "Ge"], "cartesian_positions_angstrom": [[0.165, 8.883, -16.169], [0.165, 2.703, -16.168], [-2.023, 4.209, -16.133], [2.347, 4.209, -16.134], [-3.109, 6.537, -15.46], [1.261, 6.537, -15.46], [-0.927, 6.538, -15.448], [3.443, 6.538, -15.448], [0.148, 4.343, -14.579], [0.149, 10.524, -14.578], [-2.011, 8.735, -14.546], [2.359, 8.736, -14.546], [0.166, 8.158, -13.724], [0.166, 1.978, -13.724], [2.322, 4.941, -13.685], [-2.048, 4.942, -13.685], [0.093, 5.799, -12.335], [0.091, 11.98, -12.334], [2.217, 7.654, -11.873], [-2.154, 7.653, -11.874], [0.001, 4.632, -9.875], [0.0, 10.812, -9.874], [2.181, 3.117, -9.769], [2.182, 9.298, -9.768], [0.007, 6.172, -7.668], [0.006, 12.352, -7.669], [2.193, 7.711, -7.628], [-2.177, 7.71, -7.629], [-2.185, 9.27, -5.463], [-2.185, 3.09, -5.463], [0.0, 10.816, -5.463], [0.0, 4.635, -5.463], [0.0, 0.0, -3.278], [0.0, 6.18, -3.278], [-2.185, 7.725, -3.278], [2.185, 7.725, -3.278], [-2.185, 9.27, -1.092], [-2.185, 3.09, -1.092], [0.0, 10.816, -1.092], [0.0, 4.635, -1.092], [0.0, 0.0, 1.092], [0.0, 6.18, 1.092], [-2.185, 7.725, 1.092], [2.185, 7.725, 1.092], [2.185, 3.09, 3.278], [-2.185, 3.09, 3.278], [0.0, 10.816, 3.278], [0.0, 4.635, 3.278], [0.0, 0.0, 5.463], [0.0, 6.18, 5.463], [-2.185, 7.725, 5.463], [2.185, 7.725, 5.463], [-0.007, 4.62, 7.631], [-0.007, 10.798, 7.626], [2.178, 9.261, 7.667], [-2.194, 9.259, 7.664], [-0.0, 6.204, 9.771], [0.002, 0.023, 9.766], [-2.187, 7.717, 9.867], [2.182, 7.718, 9.87], [-0.031, 4.559, 11.881], [-0.031, 10.742, 11.879], [-2.277, 8.881, 12.33], [2.093, 8.883, 12.333], [-0.142, 8.031, 13.696], [-0.143, 1.85, 13.697], [2.005, 5.06, 13.73], [-2.365, 5.061, 13.731], [-0.187, 11.824, 14.553], [-0.187, 5.644, 14.553], [-2.339, 7.435, 14.577], [2.031, 7.433, 14.579], [-1.269, 9.625, 15.457], [-1.269, 3.445, 15.457], [0.913, 9.624, 15.473], [0.912, 3.444, 15.473], [-0.171, 7.296, 16.145], [-0.171, 1.116, 16.145], [2.01, 5.788, 16.175], [-2.36, 5.787, 16.176], [-2.357, 8.065, 17.072], [2.013, 8.065, 17.072], [-0.176, 11.199, 17.061], [-0.176, 5.019, 17.061], [2.011, 4.225, 17.898], [-2.36, 4.226, 17.897], [-0.174, 8.858, 17.896], [-0.173, 2.677, 17.896], [-1.267, 6.54, 18.712], [3.103, 6.54, 18.712], [0.916, 6.539, 18.712], [-3.454, 6.539, 18.712], [-2.359, 8.855, 19.508], [2.011, 8.855, 19.509], [-0.174, 10.403, 19.506], [-0.174, 4.223, 19.507], [-2.36, 4.995, 20.356], [2.011, 4.995, 20.356], [-0.174, 8.086, 20.355], [-0.174, 1.906, 20.355], [-2.359, 7.313, 21.206], [2.011, 7.313, 21.206], [-0.174, 5.765, 21.203], [-0.174, 11.945, 21.203], [-1.269, 3.449, 22.001], [-1.269, 9.629, 22.001], [0.918, 3.449, 22.001], [0.918, 9.629, 22.001], [-2.359, 5.767, 22.815], [2.011, 5.767, 22.815], [-0.173, 7.316, 22.814], [-0.173, 1.135, 22.814], [2.013, 8.107, 23.651], [-2.357, 8.107, 23.651], [-0.175, 4.976, 23.638], [-0.175, 11.157, 23.638]]}, "structure_relaxed_in_r2scan": {"lattice_angstrom": [[4.37, 6.18, 0.0], [-4.37, 6.18, 0.0], [4.05, -0.039, 40.762]], "species": ["Cr", "Cr", "Cr", "Cr", "Cr", "Cr", "Cr", "Cr", "Cr", "Cr", "Cr", "Cr", "Ge", "Ge", "Ge", "Ge", "Al", "Al", "Sb", "Sb", "Sb", "Sb", "Al", "Al", "Al", "Al", "Sb", "Sb", "Al", "Al", "Sb", "Sb", "Al", "Al", "Sb", "Sb", "Al", "Al", "Sb", "Sb", "Al", "Al", "Sb", "Sb", "Al", "Al", "Sb", "Sb", "Al", "Al", "Sb", "Sb", "Sb", "Sb", "Al", "Al", "Al", "Al", "Sb", "Sb", "Sb", "Sb", "Al", "Al", "Ge", "Ge", "Ge", "Ge", "Cr", "Cr", "Cr", "Cr", "Cr", "Cr", "Cr", "Cr", "Cr", "Cr", "Cr", "Cr", "Ge", "Ge", "Ge", "Ge", "Cr", "Cr", "Cr", "Cr", "Cr", "Cr", "Cr", "Cr", "Cr", "Cr", "Cr", "Cr", "Ge", "Ge", "Ge", "Ge", "Cr", "Cr", "Cr", "Cr", "Cr", "Cr", "Cr", "Cr", "Cr", "Cr", "Cr", "Cr", "Ge", "Ge", "Ge", "Ge"], "cartesian_positions_angstrom": [[0.154, 8.967, -16.183], [0.154, 2.787, -16.183], [-2.039, 4.238, -16.163], [2.331, 4.237, -16.163], [-3.124, 6.599, -15.478], [1.246, 6.599, -15.478], [-0.94, 6.601, -15.455], [3.43, 6.602, -15.455], [0.136, 4.408, -14.565], [0.136, 10.588, -14.565], [-2.019, 8.751, -14.55], [2.351, 8.751, -14.55], [0.162, 8.167, -13.783], [0.162, 1.986, -13.783], [2.313, 5.0, -13.744], [-2.057, 5.001, -13.743], [0.091, 5.844, -12.279], [0.089, 12.024, -12.278], [2.254, 7.62, -11.882], [-2.116, 7.619, -11.882], [0.016, 4.616, -9.86], [0.015, 10.796, -9.86], [2.198, 3.091, -9.759], [2.198, 9.272, -9.759], [0.011, 6.156, -7.665], [0.011, 12.336, -7.666], [2.196, 7.698, -7.62], [-2.174, 7.698, -7.62], [-2.185, 9.27, -5.463], [-2.185, 3.09, -5.463], [0.0, 10.816, -5.463], [0.0, 4.635, -5.463], [0.0, 0.0, -3.278], [0.0, 6.18, -3.278], [-2.185, 7.725, -3.278], [2.185, 7.725, -3.278], [-2.185, 9.27, -1.092], [-2.185, 3.09, -1.092], [0.0, 10.816, -1.092], [0.0, 4.635, -1.092], [0.0, 0.0, 1.092], [0.0, 6.18, 1.092], [-2.185, 7.725, 1.092], [2.185, 7.725, 1.092], [2.185, 3.09, 3.278], [-2.185, 3.09, 3.278], [0.0, 10.816, 3.278], [0.0, 4.635, 3.278], [0.0, 0.0, 5.463], [0.0, 6.18, 5.463], [-2.185, 7.725, 5.463], [2.185, 7.725, 5.463], [-0.007, 4.603, 7.615], [-0.007, 10.783, 7.615], [2.178, 9.244, 7.662], [-2.192, 9.244, 7.662], [-0.001, 6.172, 9.753], [-0.001, -0.008, 9.752], [-2.189, 7.695, 9.849], [2.181, 7.695, 9.849], [-0.056, 4.507, 11.866], [-0.056, 10.688, 11.866], [-2.272, 8.907, 12.269], [2.096, 8.907, 12.27], [-0.138, 8.058, 13.727], [-0.139, 1.878, 13.726], [2.002, 5.045, 13.767], [-2.368, 5.045, 13.767], [-0.189, 11.81, 14.535], [-0.188, 5.63, 14.535], [-2.334, 7.467, 14.548], [2.036, 7.466, 14.548], [-1.264, 9.659, 15.435], [-1.264, 3.478, 15.435], [0.921, 9.656, 15.465], [0.922, 3.476, 15.464], [-0.162, 7.295, 16.146], [-0.162, 1.115, 16.146], [2.012, 5.842, 16.167], [-2.358, 5.842, 16.167], [-2.348, 8.1, 17.054], [2.023, 8.1, 17.054], [-0.174, 11.215, 17.055], [-0.174, 5.034, 17.055], [2.014, 4.246, 17.915], [-2.356, 4.246, 17.915], [-0.167, 8.882, 17.91], [-0.167, 2.701, 17.91], [-1.26, 6.566, 18.715], [3.111, 6.566, 18.715], [0.92, 6.567, 18.716], [-3.45, 6.567, 18.716], [-2.354, 8.875, 19.505], [2.016, 8.875, 19.505], [-0.17, 10.429, 19.503], [-0.17, 4.249, 19.503], [-2.356, 5.02, 20.371], [2.014, 5.02, 20.37], [-0.168, 8.109, 20.374], [-0.169, 1.929, 20.374], [-2.354, 7.338, 21.242], [2.016, 7.338, 21.242], [-0.17, 5.784, 21.24], [-0.17, 11.964, 21.24], [-1.265, 3.474, 22.029], [-1.265, 9.654, 22.029], [0.926, 3.474, 22.028], [0.926, 9.654, 22.028], [-2.357, 5.789, 22.835], [2.013, 5.788, 22.835], [-0.168, 7.332, 22.83], [-0.168, 1.152, 22.83], [2.019, 8.12, 23.69], [-2.351, 8.121, 23.69], [-0.175, 5.005, 23.69], [-0.175, 11.185, 23.69]]}}], "notes_on_the_results": {"notes": ["the search could add or remove atoms at the chemical potentials given, as if from a reservoir, and the interface energy includes what that gained; had the two crystals been their only source, with pure elements left over, the same cells would give 1.78 J/m², or less if those elements reacted in turn"]}, "run_times": ["structure search with the learned potential PET-MAD, 3 runs (116 to 189 atoms): 1,044 to 1,326 s each on 16 vCPUs (AMD EPYC).", "r²SCAN relaxation in our DFT code, 2 runs (116 to 189 atoms): 112 to 905 s each on 16 vCPUs (AMD EPYC, Intel Xeon).", "r²SCAN single point in our DFT code (189 atoms): 271 s on 60 vCPUs (AMD EPYC).", "r²SCAN single point in our DFT code (116 atoms): 133 s on 16 vCPUs (AMD EPYC)."]}